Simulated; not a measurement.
{"series": "Guests put into the same voids of amorphous Ta₅₀N₃₂O₁₈, in which only the guest changes", "guest": "Zn", "host": "amorphous Ta₅₀N₃₂O₁₈", "what": "One extra Zn atom, put in turn into each cell's roomiest void and the roomiest that lies 4.5 Å or more from that, and the lowest way that was found out of the place in which it comes to rest. That can be the site of a host atom, which it has pushed away. These are single hops, often uphill or with neighbours moving too, and not a path across the film.", "method": "Plane-wave PAW DFT in our DFT code, in neutral cells at the host's own lattice, with a Gaussian smearing of 0.1 eV and no vibrational terms. r²SCAN relaxed the atoms to about 0.025 eV/Å, and ran climbing-image elastic bands to 0.06, at the one k-point (¼, ¼, ¼) and without the program's default test that a top has only one unstable direction. Its energies are single points with a search for lower electronic states, on a shifted 2×2×2 mesh, with a smooth cutoff centred on 540 eV, and are extrapolated to no smearing. PBEsol and RPBE have the same structures, scaled to the host's volume in that functional, with no relaxation or search of their own, so a very low barrier can come out negative. They start from r²SCAN's state, or for a foreign guest from V to Ni afresh, with a moment on it.", "search": "The learned potential PET-MAD-S 1.6 let the guest fall, up to six times, to any lower state that it found within 2 Å or behind a barrier under 0.3 eV. It then pulled it in up to 16 directions until it rested in a well 2 Å or more away, and relaxed up to six of those paths. r²SCAN ran up to four of the lowest. From r²SCAN's start, another learned potential then made bands to up to 32 points around the guest, and r²SCAN ran up to three of the lowest. Where r²SCAN met a lower start, both searches proposed again from there, for up to six rounds in all. r²SCAN's lowest band from the last start that moves the guest 1.8 Å or more is given, with any that ends in a well preferred. In 3 of the voids a like guest's result pointed to a much lower path or site, so its path, or its whole structure with this guest in its place, was tried too, with more rounds from any lower start. ", "definitions": "The solution energy is the cell's with the guest, less the host's and that of an atom of the guest's element. Where the host relaxed to a lower state once the guest was taken out, that state is the reference (host_settled_by_eV). The barrier is the path's top over its start, and the top over the element is the sum of those two. Any settling of the glass along the path counts in its top and end. An element's reference is its crystal, relaxed in each functional: hexagonal close-packed Zn. A rate is (kT/h) exp(−barrier/kT), with that prefactor assumed, for a guest that is already at the start. It ignores the hop back, and so is no rate of diffusion. Neighbours lie within 0.45 Å of the sum of the two covalent radii. Charges and volumes are Bader's, and are null where the program warned of unstable basins at or beside the guest, and for Be, whose charges proved erratic. Moments are Hirshfeld's, and in a host that is otherwise no magnet a small one on the cell alone may be an artefact. atoms_near lists those within 3.6 Å of the guest, by their x, y and z from it in Å. band is at the one k-point, and gives each image's distance of the guest from its start in Å, and its energy in eV. Of the other bands, an unfinished one was usually stopped as too high, so its top is no saddle, and one to no well ends under 0.05 eV below its top. band's_warnings are the program's own codes. estimated_change_at_a_relaxed_volume_eV comes from the pressures and the bulk modulus, and isn't included in any value.", "lab_check": "This missed its check. It rests on three loose measurements of Cu's activation energy, with a mark of 25% on average. The last probably includes the energy of solution, and our mean top over the element is 58% under it. We found no value that we could use for amorphous Ta–N, Ta–Si–N, Ti–Si–N, W–N or a carbide. In 32 scored cases in metallic glasses the same barrier was on average 53% off, and too low in all. So these single hops' barriers and rates shouldn't be taken for those of long-range diffusion. No solution energy was checked.", "known_errors": "Sites differ, so in nitrides and carbides a case's mean solution energy has a standard error of about 0.24 eV (34% of its typical size), and its mean barrier one of 0.23 eV (18%). In other hosts those are 0.16 eV (26%) and 0.18 eV (16%). A missed path leaves a barrier too high, and a missed site leaves a solution energy too high and usually its barrier too low. A settling of the glass that no run exposed counts as binding, and leaves a solution energy too low. The later rounds of the search lowered the first round's top by over 0.1 eV in 161 of 791 voids. In 5% of hops the motion across the top is chiefly the host's, so the barrier of the guest's own step may differ. In 15 cases, a search twice as hard from another seed moved 90 solution energies by a mean of 0.24 eV (31% of their mean size): 22 down and 14 up by over 0.1 eV, and at worst by 2.0. It moved 88 barriers by a mean of 0.29 eV (22% of their mean size): 22 down and 24 up by over 0.1 eV, and at worst by 2.5. It moved those 15 cases' mean barriers by a mean of 0.16 eV (12% of their mean size). Going from the one k-point to the mesh moved 1309 barriers of voids and vacancies by a mean of 0.05 eV (5% of their mean size), and a 3×3×3 mesh then moved 16 voids' barriers by a mean of 0.02 eV (1% of their mean size). VASP's r²SCAN, on the same structures, differed from 23 barriers by a mean of 0.005 eV (0.5% of their mean size). The test of a top's order left 13 voids' barriers unchanged, 12 of them in metallic glasses. Three more, in trial cells of nitrides, gave no comparison, as the repeat found a lower start. No larger cell was tried.", "the_host": {"cells": "3 periodic cells with no surface, chosen from four or five for a low energy and no strong Bragg peak, though so small a cell can be partly ordered or demixed. Learned potentials quenched them from the melt (NEP89, under 1 GPa, at about 100 and 600 K/ps; PET-MAD-S 1.6 at about 300 K/ps), with springs to keep hot anions from pairing. The learned PET-MAD-S 1.6 annealed each briefly and kept whichever of 410 or more local disturbances, swaps of unlike atoms among them, lowered it, and r²SCAN relaxed it to about zero stress. Such a glass can still settle further, and a deposited film can be more porous, less pure or crystalline.", "atoms_in_a_cell": {"N": 36, "O": 20, "Ta": 56}, "in_r²SCAN_without_spin": {"density_g_cm3": 13.16, "one_cell's_rough_bulk_modulus_GPa": 230, "states_at_the_Fermi_level_per_eV_and_atom": 0.28, "mean_Bader_charges_e": {"N": -1.71, "O": -1.29, "Ta": 1.56}}}, "over_the_voids": {"solution_energy_eV": {"count": 6, "mean": {"r²SCAN": 0.61, "PBEsol": 0.63, "RPBE": 1.03}, "r²SCAN's_range": [0.29, 1.1], "r²SCAN's_standard_error": 0.12, "methods'_agreement_beyond_0.05_eV": {"on_each_member's_sign": {"agree": 6, "disagree": 0}, "on_each_pair's_order": {"agree": 12, "disagree": 0, "too_close_to_tell": 3}}}, "barrier_eV": {"count": 6, "mean": {"r²SCAN": 1.16, "PBEsol": 1.09, "RPBE": 0.94}, "r²SCAN's_range": [0.71, 1.6], "r²SCAN's_standard_error": 0.15, "methods'_agreement_beyond_0.05_eV": {"on_each_member's_sign": {"agree": 6, "disagree": 0}, "on_each_pair's_order": {"agree": 12, "disagree": 0, "too_close_to_tell": 3}}}, "top_over_the_element_eV": {"count": 6, "mean": {"r²SCAN": 1.77, "PBEsol": 1.71, "RPBE": 1.98}, "r²SCAN's_range": [1.24, 2.37], "r²SCAN's_standard_error": 0.16, "methods'_agreement_beyond_0.05_eV": {"on_each_member's_sign": {"agree": 6, "disagree": 0}, "on_each_pair's_order": {"agree": 12, "disagree": 2, "too_close_to_tell": 1}}}}, "voids": [{"cell": 1, "solution_energy_eV": {"r²SCAN": 1.1, "PBEsol": 1.03, "RPBE": 1.32}, "barrier_eV": {"r²SCAN": 0.71, "PBEsol": 0.54, "RPBE": 0.59}, "top_over_the_element_eV": {"r²SCAN": 1.81, "PBEsol": 1.58, "RPBE": 1.91}, "end_over_start_eV": {"r²SCAN": -0.55, "PBEsol": -0.73, "RPBE": -0.57}, "barrier_in_VASP_on_the_same_structures_eV": {"r²SCAN": 0.7}, "log10_of_the_hop's_rate_per_s": {"100 °C": {"r²SCAN": 3.3, "PBEsol": 5.6, "RPBE": 5.0, "spread": 2.3}, "400 °C": {"r²SCAN": 7.8, "PBEsol": 9.1, "RPBE": 8.8, "spread": 1.3}}, "in_r²SCAN": {"start's_distance_from_the_void_Å": 0.1, "at_the_start": {"neighbours": {"N": {"count": 1, "shortest_Å": 2.29, "mean_Å": 2.29}, "O": {"count": 2, "shortest_Å": 2.04, "mean_Å": 2.13}, "Ta": {"count": 8, "shortest_Å": 2.65, "mean_Å": 2.95}}, "charge_e": 0.34, "volume_Å³": 12.0, "moment_μB": 0.0, "atoms_near": "O -1.18 -0.13 1.66; O -0.12 2.17 0.44; N -1.16 0.44 -1.93; O 0.80 -1.87 1.43; Ta 2.08 -1.62 -0.31; Ta -1.02 -1.75 -1.82; O 1.14 0.78 2.41; N -2.58 -1.05 -0.36; Ta -1.50 -2.17 1.04; Ta 2.35 1.59 0.10; Ta 0.70 0.39 -2.80; O 1.33 2.05 -1.69; Ta -0.76 2.51 -1.53; O 3.01 -0.13 0.74; N 2.39 -0.50 -2.10; Ta -0.43 2.10 2.46; Ta 0.06 -1.01 3.19; N -0.61 -3.36 -0.27"}, "host_atoms_displaced_over_1_Å_at_the_start": {}, "rise_in_the_cell's_pressure_on_insertion_GPa": 1.12, "estimated_change_at_a_relaxed_volume_eV": {"solution_energy": -0.02, "barrier": 0.0}, "at_the_top": {"neighbours": {"N": {"count": 1, "shortest_Å": 2.37, "mean_Å": 2.37}, "O": {"count": 2, "shortest_Å": 2.04, "mean_Å": 2.15}, "Ta": {"count": 9, "shortest_Å": 2.7, "mean_Å": 2.99}}, "charge_e": 0.23, "volume_Å³": 13.2, "moment_μB": 0.0, "atoms_near": "O -0.71 -0.32 1.88; O 0.49 2.10 0.70; N -2.03 -1.21 -0.15; N -0.99 -0.43 -2.43; Ta 1.06 0.19 -2.48; Ta -0.23 2.36 -1.33; Ta -0.44 -2.23 -1.61; Ta -1.05 -2.34 1.32; O 1.26 -2.02 1.66; O 1.85 1.86 -1.47; Ta -2.70 0.34 -1.33; Ta 2.51 -1.80 -0.07; Ta 2.77 1.42 0.33; O 1.63 0.61 2.64; Ta -2.90 -0.07 1.54; Ta 0.08 1.94 2.68; N 2.82 -0.65 -1.78; O 3.41 -0.30 0.98; N -0.11 -3.56 0.06"}, "moving_most_across_the_top": "N, 2.7 Å from the guest", "at_the_end": {"neighbours": {"N": {"count": 1, "shortest_Å": 2.24, "mean_Å": 2.24}, "Ta": {"count": 8, "shortest_Å": 2.64, "mean_Å": 2.87}}, "charge_e": -0.33, "volume_Å³": 16.9, "moment_μB": 0.0}, "jump_Å": 2.15, "neighbours_left_behind": 6, "other_atoms_that_moved_over_1_Å": ["N 1.6", "N 1.6", "Ta 1.2"], "band": [[0.0, 0.0], [0.2, 0.36], [0.6, 0.76], [0.6, 0.41], [0.8, 0.44], [0.9, 0.54], [1.1, 0.47], [1.5, 0.3], [2.0, 0.53], [2.1, -0.35], [2.1, -0.53]], "other_bands'_tops_eV": ["1.29 (unfinished)", "2.48 (unfinished)", "3.11 (unfinished)", "3.52 (unfinished)"], "moved_with_spin": false, "rise_in_the_cell's_pressure_from_start_to_top_GPa": 0.06}}, {"cell": 1, "solution_energy_eV": {"r²SCAN": 0.59, "PBEsol": 0.57, "RPBE": 1.25}, "barrier_eV": {"r²SCAN": 0.91, "PBEsol": 0.85, "RPBE": 0.71}, "top_over_the_element_eV": {"r²SCAN": 1.5, "PBEsol": 1.42, "RPBE": 1.96}, "end_over_start_eV": {"r²SCAN": 0.56, "PBEsol": 0.55, "RPBE": 0.35}, "log10_of_the_hop's_rate_per_s": {"100 °C": {"r²SCAN": 0.6, "PBEsol": 1.4, "RPBE": 3.3, "spread": 2.7}, "400 °C": {"r²SCAN": 6.3, "PBEsol": 6.8, "RPBE": 7.8, "spread": 1.5}}, "in_r²SCAN": {"start's_distance_from_the_void_Å": 3.4, "at_the_start": {"neighbours": {"O": {"count": 4, "shortest_Å": 1.88, "mean_Å": 1.91}, "Ta": {"count": 2, "shortest_Å": 2.69, "mean_Å": 2.83}}, "charge_e": 1.32, "volume_Å³": 9.3, "moment_μB": 0.0, "atoms_near": "O -0.35 0.06 1.85; O 0.61 -1.20 -1.33; O -1.06 1.38 -0.80; O 1.50 1.26 -0.19; Ta 0.18 -2.69 -0.05; N -1.74 -2.30 0.33; O -2.81 0.23 0.82; Ta 0.18 2.95 0.07; N 1.59 -2.22 1.26; N 0.63 2.42 2.06; O 0.83 1.69 -2.71; Ta -2.52 2.33 0.35; Ta -2.07 -0.19 2.76; Ta 1.08 0.78 3.29"}, "host_atoms_displaced_over_1_Å_at_the_start": {}, "rise_in_the_cell's_pressure_on_insertion_GPa": 0.79, "estimated_change_at_a_relaxed_volume_eV": {"solution_energy": -0.01, "barrier": 0.0}, "at_the_top": {"neighbours": {"N": {"count": 1, "shortest_Å": 2.18, "mean_Å": 2.18}, "O": {"count": 2, "shortest_Å": 1.85, "mean_Å": 1.86}, "Ta": {"count": 3, "shortest_Å": 2.71, "mean_Å": 2.89}}, "charge_e": 1.22, "volume_Å³": 10.6, "moment_μB": 0.0, "atoms_near": "O -0.13 1.84 0.02; O 1.67 -0.75 -0.39; N -0.72 -1.75 1.09; O -0.94 0.38 -2.34; O -1.91 0.69 1.66; Ta 1.23 -2.26 0.87; O 0.59 0.48 2.62; Ta -2.52 -1.00 0.53; O 2.44 1.69 0.64; O -0.10 -2.86 -1.27; Ta -0.42 2.50 -1.95; O 1.76 2.12 -1.88; Ta -1.58 2.78 1.22; N -3.40 0.94 -0.39"}, "moving_most_across_the_top": "the guest", "at_the_end": {"neighbours": {"O": {"count": 3, "shortest_Å": 1.96, "mean_Å": 2.01}, "Ta": {"count": 4, "shortest_Å": 2.62, "mean_Å": 2.92}}, "charge_e": 0.86, "volume_Å³": 11.9, "moment_μB": 0.0}, "jump_Å": 2.14, "neighbours_left_behind": 3, "other_atoms_that_moved_over_1_Å": [], "band": [[0.0, 0.0], [0.4, 0.22], [0.9, 0.61], [1.4, 0.94], [1.7, 0.81], [2.0, 0.67], [2.1, 0.62]], "other_bands'_tops_eV": ["0.94", "2.57 (unfinished)", "4.87 (unfinished)"], "moved_with_spin": false, "rise_in_the_cell's_pressure_from_start_to_top_GPa": 0.0}}, {"cell": 2, "doubts": ["Some of these results are doubtful; see the notes after them."], "solution_energy_eV": {"r²SCAN": 0.36, "PBEsol": 0.44, "RPBE": 0.97}, "barrier_eV": {"r²SCAN": 1.6, "PBEsol": 1.44, "RPBE": 1.06}, "top_over_the_element_eV": {"r²SCAN": 1.96, "PBEsol": 1.88, "RPBE": 2.03}, "end_over_start_eV": {"r²SCAN": 1.51, "PBEsol": 1.38, "RPBE": 1.05}, "log10_of_the_hop's_rate_per_s": {"100 °C": {"r²SCAN": -8.7, "PBEsol": -6.5, "RPBE": -1.5, "spread": 7.2}, "400 °C": {"r²SCAN": 1.2, "PBEsol": 2.4, "RPBE": 5.2, "spread": 4.0}}, "host_settled_by_eV": {"r²SCAN": 1.97}, "in_r²SCAN": {"start's_distance_from_the_void_Å": 0.9, "at_the_start": {"neighbours": {"O": {"count": 4, "shortest_Å": 1.94, "mean_Å": 1.97}, "Ta": {"count": 4, "shortest_Å": 3.07, "mean_Å": 3.22}}, "charge_e": 1.36, "volume_Å³": 9.4, "moment_μB": 0.0, "atoms_near": "O 1.57 0.12 1.14; O -1.25 0.84 1.25; O -0.43 0.11 -1.93; O -0.35 -1.94 0.34; O 1.57 1.93 -0.71; N 2.27 -0.54 -1.66; Ta 3.00 0.57 -0.32; Ta 0.47 2.04 -2.44; N -0.86 3.10 -0.64; Ta -2.18 -2.37 0.65; N -2.97 1.06 -0.98; Ta -2.43 -0.47 -2.19; O 0.18 -1.30 3.04; O -1.97 -2.30 -1.51; Ta 2.15 -1.24 2.36; O -2.54 -1.05 2.19; Ta -1.30 2.87 1.57; Ta -1.05 0.37 3.39"}, "host_atoms_displaced_over_1_Å_at_the_start": {"N": 4, "O": 5}, "rise_in_the_cell's_pressure_on_insertion_GPa": 0.33, "estimated_change_at_a_relaxed_volume_eV": {"solution_energy": 0.02, "barrier": 0.04}, "at_the_top": {"neighbours": {"N": {"count": 2, "shortest_Å": 1.96, "mean_Å": 2.05}, "O": {"count": 3, "shortest_Å": 1.97, "mean_Å": 2.13}, "Ta": {"count": 5, "shortest_Å": 2.78, "mean_Å": 3.0}}, "charge_e": 1.17, "volume_Å³": 9.4, "moment_μB": 0.0, "atoms_near": "N 1.72 0.80 0.49; O -1.86 -0.22 0.61; O -0.56 0.06 -2.02; N -0.15 -2.11 -0.33; O -0.68 2.23 0.08; Ta 1.95 1.42 -1.39; O -0.42 -0.16 2.77; Ta 0.60 -1.83 2.09; Ta -2.50 1.66 -0.13; N 2.27 -1.90 0.99; Ta 1.79 -2.37 -1.09; Ta -2.21 -2.33 0.20; Ta -0.88 -2.04 -2.61"}, "moving_most_across_the_top": "Ta, 3.9 Å from the guest", "at_the_end": {"neighbours": {"N": {"count": 2, "shortest_Å": 1.97, "mean_Å": 2.04}, "O": {"count": 2, "shortest_Å": 1.98, "mean_Å": 2.03}, "Ta": {"count": 5, "shortest_Å": 2.8, "mean_Å": 2.98}}, "charge_e": 1.14, "volume_Å³": 9.6, "moment_μB": 0.0}, "jump_Å": 2.92, "neighbours_left_behind": 7, "other_atoms_that_moved_over_1_Å": [], "band": [[0.0, 0.0], [0.0, 0.09], [0.1, 0.04], [0.4, 0.33], [1.0, 0.84], [1.5, 1.21], [2.1, 1.35], [2.7, 1.52], [2.9, 1.53], [2.9, 1.48], [2.9, 1.46]], "other_bands'_tops_eV": ["1.68", "1.65 (unfinished)", "2.69 (unfinished)", "3.05 (unfinished)"], "moved_with_spin": false, "rise_in_the_cell's_pressure_from_start_to_top_GPa": 1.51}, "notes_on_the_results": {"doubts": ["The motion across the top is chiefly that of other atoms, so the barrier of the hopping atom's own step may differ.", "The host settled by 2.0 eV around this guest, so its cell is no longer quite the one that other guests met."]}}, {"cell": 2, "took_the_site_of_a_host_atom": "Ta", "doubts": ["Some of these results are doubtful; see the notes after them."], "solution_energy_eV": {"r²SCAN": 0.29, "PBEsol": 0.29, "RPBE": 0.51}, "barrier_eV": {"r²SCAN": 0.96, "PBEsol": 1.03, "RPBE": 0.75}, "top_over_the_element_eV": {"r²SCAN": 1.24, "PBEsol": 1.31, "RPBE": 1.26}, "end_over_start_eV": {"r²SCAN": 0.87, "PBEsol": 0.94, "RPBE": 0.67}, "log10_of_the_hop's_rate_per_s": {"100 °C": {"r²SCAN": 0.0, "PBEsol": -1.0, "RPBE": 2.7, "spread": 3.7}, "400 °C": {"r²SCAN": 6.0, "PBEsol": 5.4, "RPBE": 7.5, "spread": 2.1}}, "host_settled_by_eV": {"r²SCAN": 0.63}, "in_r²SCAN": {"start's_distance_from_the_void_Å": 4.3, "at_the_start": {"neighbours": {"N": {"count": 2, "shortest_Å": 1.94, "mean_Å": 2.13}, "Ta": {"count": 7, "shortest_Å": 2.53, "mean_Å": 2.76}}, "charge_e": -0.12, "volume_Å³": 13.8, "moment_μB": 0.0, "atoms_near": "N -0.97 1.40 0.94; N -1.24 -1.31 1.44; Ta 1.80 -1.60 -0.76; Ta 0.18 0.64 -2.47; Ta -0.13 0.23 2.58; O 2.19 1.59 0.13; Ta -1.84 -1.95 -0.38; Ta 2.59 0.06 1.41; Ta -2.29 1.88 -0.49; Ta 0.59 -2.33 1.81; N 2.13 -0.12 -2.13; O 1.23 1.80 2.40; N 0.59 2.63 -1.93"}, "host_atoms_displaced_over_1_Å_at_the_start": {"N": 2, "O": 2, "Ta": 2}, "rise_in_the_cell's_pressure_on_insertion_GPa": 1.67, "estimated_change_at_a_relaxed_volume_eV": {"solution_energy": -0.03, "barrier": -0.11}, "at_the_top": {"neighbours": {"N": {"count": 1, "shortest_Å": 2.24, "mean_Å": 2.24}, "Ta": {"count": 7, "shortest_Å": 2.42, "mean_Å": 2.87}}, "charge_e": -0.25, "volume_Å³": 15.8, "moment_μB": 0.0, "atoms_near": "N 0.22 1.58 1.58; Ta 1.61 0.92 -1.55; Ta -0.74 -2.12 0.92; Ta -1.20 2.29 0.38; N -0.03 -1.21 2.50; O -2.57 1.00 -0.66; Ta -1.35 1.23 -2.38; Ta -0.39 -1.59 -2.56; N 0.43 -2.82 -1.09; Ta 2.97 -1.38 0.29; Ta -2.88 -1.06 -1.28; N 1.53 -0.75 -2.85; Ta 0.88 0.51 3.26; N 1.90 2.87 -0.95; N 3.42 0.08 -1.09"}, "moving_most_across_the_top": "the guest", "at_the_end": {"neighbours": {"Ta": {"count": 6, "shortest_Å": 2.39, "mean_Å": 2.6}}, "charge_e": -0.63, "volume_Å³": 16.4, "moment_μB": 0.0}, "jump_Å": 2.23, "neighbours_left_behind": 6, "other_atoms_that_moved_over_1_Å": [], "band": [[0.0, 0.0], [0.1, 0.17], [0.1, -0.02], [0.1, 0.01], [0.2, 0.02], [0.5, 0.25], [1.1, 0.8], [1.6, 1.01], [2.2, 0.9]], "band's_warnings": ["neb_end_point"], "other_bands'_tops_eV": ["1.49 (unfinished)", "2.96 (unfinished)", "3.42 (unfinished)", "4.00 (unfinished)"], "moved_with_spin": false, "rise_in_the_cell's_pressure_from_start_to_top_GPa": 1.44}, "notes_on_the_results": {"doubts": ["The host settled by 0.6 eV around this guest, so its cell is no longer quite the one that other guests met."]}}, {"cell": 3, "solution_energy_eV": {"r²SCAN": 0.56, "PBEsol": 0.46, "RPBE": 0.92}, "barrier_eV": {"r²SCAN": 1.17, "PBEsol": 1.14, "RPBE": 1.1}, "top_over_the_element_eV": {"r²SCAN": 1.73, "PBEsol": 1.6, "RPBE": 2.02}, "end_over_start_eV": {"r²SCAN": 1.04, "PBEsol": 1.1, "RPBE": 1.09}, "log10_of_the_hop's_rate_per_s": {"100 °C": {"r²SCAN": -2.9, "PBEsol": -2.5, "RPBE": -2.0, "spread": 0.9}, "400 °C": {"r²SCAN": 4.4, "PBEsol": 4.6, "RPBE": 4.9, "spread": 0.5}}, "in_r²SCAN": {"start's_distance_from_the_void_Å": 2.3, "at_the_start": {"neighbours": {"N": {"count": 1, "shortest_Å": 2.07, "mean_Å": 2.07}, "O": {"count": 2, "shortest_Å": 2.05, "mean_Å": 2.14}, "Ta": {"count": 5, "shortest_Å": 2.89, "mean_Å": 2.97}}, "charge_e": 0.89, "volume_Å³": 12.8, "moment_μB": 0.0, "atoms_near": "O 1.15 0.35 -1.65; N 0.31 1.37 1.52; O -0.07 -2.24 -0.16; N -1.77 -0.37 -1.62; Ta -1.19 2.55 0.65; Ta -0.96 0.28 2.71; O 0.12 -1.48 2.55; Ta -0.07 -0.91 -2.87; Ta -2.13 -2.11 -0.30; Ta -3.00 0.43 0.02; N -0.63 2.64 -1.41; N -2.44 1.34 1.85; O 1.42 -2.18 -2.24"}, "host_atoms_displaced_over_1_Å_at_the_start": {"N": 1}, "rise_in_the_cell's_pressure_on_insertion_GPa": -0.07, "estimated_change_at_a_relaxed_volume_eV": {"solution_energy": 0.0, "barrier": 0.0}, "at_the_top": {"neighbours": {"N": {"count": 1, "shortest_Å": 2.1, "mean_Å": 2.1}, "O": {"count": 2, "shortest_Å": 2.21, "mean_Å": 2.24}, "Ta": {"count": 3, "shortest_Å": 3.03, "mean_Å": 3.16}}, "charge_e": 0.99, "volume_Å³": 15.7, "moment_μB": 0.0, "atoms_near": "N -1.54 1.42 -0.16; O -1.62 -1.28 0.80; O 1.61 1.36 0.83; O 0.73 -1.66 1.92; O 1.41 2.06 -1.54; O 2.90 -0.74 -0.04; Ta -0.11 3.00 -0.36; N 0.25 -2.95 -0.65; Ta -2.90 0.41 1.05; Ta 2.14 -2.58 0.12; Ta -1.24 -1.60 2.83; O -2.01 -2.20 -1.85; O 0.97 0.96 3.31; N -2.03 0.36 2.93"}, "moving_most_across_the_top": "the guest", "at_the_end": {"neighbours": {"N": {"count": 1, "shortest_Å": 2.11, "mean_Å": 2.11}, "O": {"count": 3, "shortest_Å": 2.0, "mean_Å": 2.15}, "Ta": {"count": 3, "shortest_Å": 2.99, "mean_Å": 3.07}}, "charge_e": 1.26, "volume_Å³": 13.1, "moment_μB": 0.0}, "jump_Å": 2.95, "neighbours_left_behind": 6, "other_atoms_that_moved_over_1_Å": [], "band": [[0.0, 0.0], [0.6, 0.18], [1.2, 0.53], [1.8, 0.53], [2.1, 0.82], [2.6, 1.17], [3.0, 1.07]], "other_bands'_tops_eV": ["1.17", "4.32 (unfinished)", "3.01 (unfinished)"], "proposed_paths_that_gave_no_band": 1, "moved_with_spin": false, "rise_in_the_cell's_pressure_from_start_to_top_GPa": -0.08}}, {"cell": 3, "solution_energy_eV": {"r²SCAN": 0.78, "PBEsol": 0.98, "RPBE": 1.23}, "barrier_eV": {"r²SCAN": 1.59, "PBEsol": 1.52, "RPBE": 1.45}, "top_over_the_element_eV": {"r²SCAN": 2.37, "PBEsol": 2.5, "RPBE": 2.69}, "end_over_start_eV": {"r²SCAN": 0.87, "PBEsol": 0.79, "RPBE": 0.99}, "log10_of_the_hop's_rate_per_s": {"100 °C": {"r²SCAN": -8.6, "PBEsol": -7.7, "RPBE": -6.7, "spread": 1.9}, "400 °C": {"r²SCAN": 1.2, "PBEsol": 1.7, "RPBE": 2.3, "spread": 1.1}}, "in_r²SCAN": {"start's_distance_from_the_void_Å": 0.6, "at_the_start": {"neighbours": {"N": {"count": 1, "shortest_Å": 1.98, "mean_Å": 1.98}, "O": {"count": 1, "shortest_Å": 2.09, "mean_Å": 2.09}, "Ta": {"count": 7, "shortest_Å": 2.56, "mean_Å": 2.76}}, "charge_e": 0.03, "volume_Å³": 12.9, "moment_μB": 0.0, "atoms_near": "N -1.94 -0.02 0.40; O -0.02 -1.86 -0.94; Ta 2.17 1.23 -0.57; Ta -0.86 2.34 0.77; Ta 1.53 0.72 2.08; Ta 1.77 -1.31 -1.63; Ta -1.55 -2.29 0.38; Ta -0.24 1.91 -2.22; O 1.54 0.64 -2.48; Ta -1.74 -0.27 2.45; N -1.73 0.42 -2.44; O 0.05 -0.25 3.25; Ta -3.13 0.85 -0.96; N 1.27 3.05 -1.14; N -1.89 1.78 2.44; N 2.14 -1.34 2.54"}, "host_atoms_displaced_over_1_Å_at_the_start": {"N": 1, "O": 1}, "rise_in_the_cell's_pressure_on_insertion_GPa": 1.11, "estimated_change_at_a_relaxed_volume_eV": {"solution_energy": -0.02, "barrier": -0.03}, "at_the_top": {"neighbours": {"N": {"count": 1, "shortest_Å": 1.9, "mean_Å": 1.9}, "O": {"count": 2, "shortest_Å": 1.91, "mean_Å": 2.04}, "Ta": {"count": 5, "shortest_Å": 2.78, "mean_Å": 2.95}}, "charge_e": 1.15, "volume_Å³": 10.6, "moment_μB": 0.0, "atoms_near": "N -1.15 1.15 -0.98; O 0.87 -1.28 1.12; O 1.59 -0.87 -1.21; N -1.18 0.56 2.09; O 1.87 1.51 -0.76; Ta 0.18 2.71 -0.60; Ta -0.90 -1.73 2.13; Ta 2.77 -0.76 0.40; N -2.37 -1.82 0.40; Ta -2.52 1.53 0.78; Ta -0.57 0.79 -3.01; Ta -0.21 2.58 2.22; N -1.98 -0.64 -2.75; Ta 2.63 1.99 1.06"}, "moving_most_across_the_top": "the guest", "at_the_end": {"neighbours": {"N": {"count": 3, "shortest_Å": 2.02, "mean_Å": 2.12}, "O": {"count": 2, "shortest_Å": 2.11, "mean_Å": 2.13}, "Ta": {"count": 6, "shortest_Å": 2.77, "mean_Å": 3.07}}, "charge_e": 1.2, "volume_Å³": 10.1, "moment_μB": 0.0}, "jump_Å": 3.16, "neighbours_left_behind": 6, "other_atoms_that_moved_over_1_Å": [], "band": [[0.0, 0.0], [0.3, 0.06], [0.3, 0.35], [0.1, 0.5], [0.9, 1.02], [1.9, 1.54], [2.8, 1.01], [3.1, 0.81], [3.2, 0.86]], "band's_warnings": ["neb_end_point"], "other_bands'_tops_eV": ["1.58", "1.58", "2.44 (unfinished)", "2.50 (unfinished)", "2.53 (unfinished)"], "moved_with_spin": false, "rise_in_the_cell's_pressure_from_start_to_top_GPa": 0.58}}], "run_times": ["a search for paths on the learned potential PET-MAD-S 1.6 (113 atoms): 2,794 s on 16 vCPUs (AMD EPYC).", "r²SCAN relaxations and elastic bands in our DFT code, for a guest in a void, 27 runs (113 atoms): 24 to 142 s each on one H100.", "searches for saddles and their ends with a learned potential, and not DFT, 12 runs (113 atoms): 44 to 203 s each on one shared H100.", "searches for lower electronic states, and single points in r²SCAN, PBEsol and RPBE, in our DFT code, 9 runs (112 to 113 atoms): 48 to 198 s each on one H100.", "a search for paths on the learned potential PET-MAD-S 1.6, 6 runs (113 atoms): 1,014 to 2,672 s each on 4 vCPUs (AMD EPYC, AMD EPYC 9755, Intel Xeon).", "r²SCAN relaxation of an element's crystal in our DFT code (2 atoms): 49 s on 8 vCPUs (Intel Xeon).", "PBEsol relaxation of an element's crystal in our DFT code (2 atoms): 19 s on 8 vCPUs (AMD EPYC).", "RPBE relaxation of an element's crystal in our DFT code (2 atoms): 20 s on 8 vCPUs (AMD EPYC).", "searches for lower electronic states, and single points in r²SCAN, PBEsol and RPBE, in our DFT code, 2 runs (112 atoms): 53 to 59 s each on one H200."]}